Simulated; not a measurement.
{"title": "the first reaction of Cl• near the Ge–Ge back bond of (*Ge)₃GeF, on Ge(111), with one F on each top Ge atom", "sort": "an etchant's first reaction at a bond", "process": "chemical etching, by neutral molecules or atoms in a vacuum, with no ions, light or solvent", "equation": "the surface + Cl(g) → Cl (on the site's own Ge46), with none of the surface's bonds parted", "notation": "A star marks an atom that is bound to the rest of the solid, a dot a dangling bond, and (g) one molecule or atom in the gas.", "surface": "Ge(111), with one F on each top Ge atom. It was made from the H-ended face, with F in place of each H.", "molecules": ["Cl, chlorine atom"], "method": {"slab": "The slab was cut from the bulk crystal, with 3 bilayers and an H-capped back. The lowest bilayer and its H are held. For this record DFT relaxed all but the 27 held atoms of the slab's 72 (Ge₅₄H₉F₉), in a periodic cell of 12.00 by 12.00 Å at 120° (1.25 nm²) that is 25 Å high.", "dft": "Plane-wave PAW DFT, with a cutoff of 570 eV (around which the plane waves fade out), a 2×2 mesh of k-points shifted from Γ by 0.5 and 0.5 of a step, Gaussian smearing of 0.01 eV and a dipole correction. Each gas is one molecule in a box, at the same cutoff. Structures were converged on r²SCAN+rVV10's own forces, to 0.03 eV/Å unless a doubt says otherwise, by our optimiser, in which a learned potential only chooses the next point. Each energy is then a single point with a search for lower electronic states, magnetic ones included. The values in HSE06-D3(BJ), rev-vdW-DF2 and RPBE are such single points on r²SCAN+rVV10's structures, and not those methods' own minima or saddles. RPBE has no dispersion term, so can put a state that dispersion binds, as it does a large adsorbed molecule, far too high.", "search": "Paths were searched with the potential PET-MAD (PET-MAD-S 1.6, learned from r²SCAN without spin), with D3(BJ) added. From 4 choices of reacting atoms it relaxed 100 poses with the bonds half made, tried to climb from 6 of them to saddles, and drove the bonds from 10 other starts, and found 12 paths, repeats included. The choices were of these sorts: at the reacting atom; at its neighbour. One of the lowest paths was then tried in DFT. A lower path, or another reaction altogether, may exist. Any barrier between the gas and the path's start wasn't searched for in DFT. Beside those counts, a second search from 24 new starts, with another learned potential, offered DFT two further paths. Paths that begin after some other reaction were refused. That was so for 1 of the first search's tries, so another reaction may come first.", "zero_point_terms": "They are harmonic, from the vibrations of 6 atoms at and around the reacting bonds, with all the others held.", "warnings": "The optimiser's points go through the program's interface for dynamics, which can warn of a trajectory's energy whenever the search jumps to an unrelated structure. A real change of electronic state at a given structure shows against its single point, and is then listed as a doubt."}, "known_errors": ["For five abstractions of H from silanes and germane by H or Br atoms in the gas, whose measured activation energies are 0.03 to 0.22 eV, r²SCAN+rVV10 and HSE06-D3(BJ) gave no barrier, and CCSD(T) on r²SCAN+rVV10's paths was 67% too low, so all missed our mark. The highest step of one atom's removal didn't predict the measured activation energies of eight whole etches of Si and SiO₂, and missed our mark. Three of those, all by halogens or their atoms, had a stage for which no path to a stable product was found, and the other five were off by 0.8 eV on average (about 80%).", "In a random 44 steps with a whole barrier, a harder search from another seed moved that by a mean 0.04 eV (3%), and lowered no highest saddle by over 0.05 eV, but in two it found only a barrier 0.3 or 0.5 eV (5 or 48%) higher. Of eight with a partial or stray path, it lowered one by 1.05 eV (75% of those barriers' mean). Of 11 with no barrier, it gave a saddle in one. ", "Energies are electronic ones, extrapolated to no smearing, with no zero-point, thermal or entropy terms and no spin–orbit coupling. They hold for this slab and coverage, and the slab's size wasn't varied for this case.", "Only this bond was searched, so the etchant may react more easily at another. "], "doubts": ["Semilocal DFT spreads an unpaired electron too widely, which usually lowers a radical's barriers, and can remove them.", "Spin–orbit coupling is left out. It lowers a free halogen atom more than a bound one, so energies from the gas are too low, slightly for Cl and most for I.", "Some of these results are doubtful; see the notes after them."], "reacting_bonds": {"mechanism_searched": "A search for the cleavage of just this bond found no path from the whole etchant and surface. So this one asked only for the radical's binding to either of its atoms, and the equation tells what followed.", "how_the_search_began": "at the reacting atom", "bonds_to_form": ["Ge46–Cl73"]}, "outcome": "No barrier was found along this path. DFT followed it downhill to the reacted state. It starts 0.08 eV below the reactants apart, with the gas's nearest atom 3.4 Å from one of the surface's.", "values": [{"quantity": "barrier from the path's start to its end", "definition": "No saddle was found, in r²SCAN+rVV10. The other methods didn't test that.", "eV": {"r²SCAN+rVV10": 0.0}}, {"quantity": "reaction energy"}], "states": {"about": "All of these are r²SCAN+rVV10's, unless a key names another method. An atom's number is its place in the cell, and a bonded neighbour is any atom within about 1.3 times the sum of the covalent radii, which at a saddle can be a mere contact. Energies count from the surface before the step, with any arriving gas far away. Bader's charges are left out where their basins were doubtful, and on a slab with covalent bonds between like atoms, where their signs can mislead. Löwdin's are on another scale, and are too positive by the electrons that their orbitals miss, as their mean shows. Atoms' moments are Hirshfeld's. A slab's gap and edges are those of the whole thin slab at its k-points, surface states and underside included, so they aren't the material's own. Those points omit Γ, so they can overstate even the slab's gap, and serve only to compare states. The dipole is the whole cell's, and is positive where its positive end is on top.", "in_order": [{"state": "the surface before the step", "is": "a minimum", "bonded_neighbours_Å": {"Ge46": "F64 1.73, Ge40 2.43, Ge39 2.43, Ge37 2.43"}, "loewdin_charges_e": {"Ge46": 0.65, "mean of all atoms": 0.03}, "gap_eV": {"r²SCAN+rVV10": 1.37, "HSE06-D3(BJ)": 1.73}, "band_edges_from_the_vacuum_eV": {"r²SCAN+rVV10": {"highest_filled": -7.38, "lowest_empty": -6.01}, "HSE06-D3(BJ)": {"highest_filled": -7.7, "lowest_empty": -5.97}}, "dipole_e_Å": -1.93}, {"state": "the arriving gas", "is": "an atom of Cl", "bonded_neighbours_Å": {"Cl73": "none"}, "loewdin_charges_e": {"Cl73": 0.01, "mean of all atoms": 0.01}, "moments_muB": {"molecule": 1.0, "Cl73": 1.0}}, {"state": "the path's start", "is": "no minimum, but the point from which DFT's free relaxation began, as the potential's search placed it", "energy_eV": -0.08, "lengths_Å": {"Ge46–Cl73": 4.93}}, {"state": "the path's end", "is": "a minimum", "lengths_Å": {"Ge46–Cl73": 2.2}, "bonded_neighbours_Å": {"Ge46": "F64 1.76, Cl73 2.20, Ge37 2.44, Ge39 2.50, Ge40 2.73", "Cl73": "Ge46 2.20"}, "loewdin_charges_e": {"Ge46": 0.75, "Cl73": -0.19, "mean of all atoms": 0.03}, "gap_eV": {"r²SCAN+rVV10": 0.0, "HSE06-D3(BJ)": 0.0}, "dipole_e_Å": -1.98}]}, "structures": {"about": "Positions in Å of the reacting groups and the atoms that hold them, with the vacuum along +z. The minima and saddles are r²SCAN+rVV10's. The slab is periodic in its plane, so two bonded atoms may be printed a cell apart.", "the path's start": "Ge37 2.00 8.08 14.06; Ge39 4.00 4.61 14.06; Ge40 6.00 8.08 14.05; Ge46 4.00 6.92 14.80; F64 4.01 6.92 16.53; Cl73 2.24 5.89 19.29", "the path's end": "Ge37 1.99 8.09 14.14; Ge39 4.02 4.64 14.13; Ge40 5.84 7.98 14.04; Ge46 3.72 6.82 15.31; F64 4.76 7.62 16.49; Cl73 2.46 5.96 16.89"}, "notes_on_the_results": {"doubts": ["In the path's end the total moment doesn't fit the number of electrons, since levels are partly filled over the k-points. That is no true spin state of one reacting site."]}, "run_times": ["r²SCAN+rVV10 relaxation, with the learned potential PET-MAD choosing the steps, 5 runs (72 to 73 atoms): 61 to 3,098 s each on 16 vCPUs (AMD EPYC, AMD EPYC 9755, Intel Xeon).", "r²SCAN+rVV10 single point, with a search for lower electronic states, 7 runs (72 to 73 atoms): 124 to 1,543 s each on 16 vCPUs (AMD EPYC, AMD EPYC 9755, Intel Xeon, Intel Xeon 6975P-C).", "search for the step's paths with the learned potential PET-MAD and D3(BJ), 2 runs (73 atoms): 282 to 1,496 s each on 16 vCPUs (AMD EPYC, Intel Xeon).", "starts for a second search with the learned potential PET-MAD and D3(BJ), 2 runs (73 atoms): 107 to 152 s each on 8 vCPUs (AMD EPYC).", "searches for saddles and their ends with a learned potential, and not DFT, 2 runs (73 atoms): 29 to 143 s each on one shared H100.", "single points on a second search's paths with the learned potential PET-MAD and D3(BJ), 2 runs (73 atoms): 25 to 45 s each on 4 vCPUs (AMD EPYC).", "r²SCAN+rVV10 relaxation of a molecule in the DFT code, with the learned potential PET-MAD choosing the steps (1 atoms): 77 s on 8 vCPUs (AMD EPYC).", "r²SCAN+rVV10 single point of a molecule in the DFT code, with a search for lower electronic states (1 atoms): 131 s on 8 vCPUs (AMD EPYC).", "r²SCAN+rVV10 search for saddles and their ends in the DFT code, with the learned potential PET-MAD choosing the steps, 3 runs (73 atoms): 3,339 to 33,351 s each on 16 vCPUs (AMD EPYC, AMD EPYC 9755).", "search for the lowest product with the learned potential PET-MAD and D3(BJ) (73 atoms): 113 s on 16 vCPUs (AMD EPYC).", "rev-vdW-DF2 single point of a molecule in the DFT code, with a search for lower electronic states (1 atoms): 84 s on 8 vCPUs (AMD EPYC).", "RPBE single point of a molecule in the DFT code, with a search for lower electronic states (1 atoms): 26 s on 8 vCPUs (AMD EPYC).", "HSE06-D3(BJ) single point of a molecule in the DFT code, with a search for lower electronic states (1 atoms): 34 s on 8 vCPUs (AMD EPYC).", "rev-vdW-DF2 single point, with a search for lower electronic states, 2 runs (72 to 73 atoms): 90 to 169 s each on 16 vCPUs (AMD EPYC, Intel Xeon 6975P-C).", "RPBE single point, with a search for lower electronic states, 2 runs (72 to 73 atoms): 95 to 200 s each on 16 vCPUs (Intel Xeon, Intel Xeon 6975P-C).", "HSE06-D3(BJ) single point, with a search for lower electronic states, 2 runs (72 to 73 atoms): 27 to 33 s each on one H100.", "r²SCAN+rVV10 force constants by finite differences in the DFT code, 2 runs (72 to 73 atoms): 1,012 to 3,521 s each on 16 vCPUs (Intel Xeon, Intel Xeon Platinum 8259CL).", "r²SCAN+rVV10 force constants by finite differences in the DFT code (1 atoms): 99 s on 8 vCPUs (AMD EPYC).", "search for open lines to the bond with the learned potential PET-MAD and D3(BJ) (73 atoms): 399 s on 16 vCPUs (Intel Xeon).", "r²SCAN+rVV10 search for a direct attack in the DFT code, with the learned potential PET-MAD choosing the steps, 7 runs (73 atoms): 3,612 to 11,972 s each on 16 vCPUs (AMD EPYC 9755, Intel Xeon 6975P-C)."]}